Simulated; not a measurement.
{"fragment": "CH3CH2CH2C", "formula": "C4H7", "face": "Co(0001)", "about": "Part of a network of reactions for the thermal atomic layer deposition of Co on itself. The slab was cut from the crystal at rev-vdW-DF2's lattice (a = 2.478, c = 4.003 Å), and is 6.0 Å thick, with its lowest 50% of atoms held. It's a magnet in rev-vdW-DF2, with up to 1.7 μB on an atom, and the learned potentials that proposed its structures take no spin. In rev-vdW-DF2's tests of this slab with Cl, CO and an adatom, a finer k-mesh than the energies' moved an energy of adsorption by up to 0.02 eV (1.2%), a wider cell (where the site was the same) by 0.01 eV (0.7%), and more held layers by 0.02 eV (0.9%), where the percentages are of those energies' mean size. r²SCAN+rVV10 makes the clean slab a stronger magnet than rev-vdW-DF2 does (1.80 μB an atom against 1.67), and can stand apart on it: counted from CH₄ and H₂, it puts a C atom 0.67 eV higher, against at most 0.13 on the pure metals without spin.", "method": "Plane-wave PAW DFT. rev-vdW-DF2 made the structures and vibrations, from starts that learned potentials proposed, and r²SCAN+rVV10, optB88-vdW and RPBE are single points on those structures. optB88-vdW is close kin to rev-vdW-DF2, so their agreement shows little, and RPBE has no dispersion, so it binds large fragments too weakly. A star marks what is adsorbed. Each fragment is alone in its cell on a clean face, where a film that grows is crowded and rough. Energies are electronic, with no zero-point energy unless they say so. The slab is Co64, with its lowest 32 atoms held, in a cell of 0.85 nm² by 25 Å, with a dipole correction. Its k-mesh is 2×2 shifted for structures and 3×3 shifted for energies, which are extrapolated from a Gaussian smearing of 0.2 eV. Each energy had a search for lower electronic states. rev-vdW-DF2's also tested for a magnet, and the other methods have spin only where it found one. Free molecules and solids were relaxed in rev-vdW-DF2 too, in cells and meshes of their own, and each method has one cutoff for them and the slab. Atoms count as bonded within 1.22 times the sum of their covalent radii plus 0.1 Å, and hollows of different stacking aren't told apart. Wavenumbers are with the slab held still, so by the reduced mass the stretch of a bond to one of its atoms is too low, by up to about half where that atom is much the lighter.", "search": "The learned potential PET-MAD relaxed 112 starts, which were made by docking it at random sites. It then tried 64 changes to the lowest. Another learned potential relaxed 144 more starts. DFT relaxed 5 of the proposed structures.", "known_errors": ["Against 9 binding energies of H, O and small molecules on Ru, Rh and Ir, derived from measurements, the mean absolute error was 0.33 eV (29% of the mean size) in rev-vdW-DF2, 0.49 (43%) in r²SCAN+rVV10, 0.33 (29%) in optB88-vdW and 0.29 (25%) in RPBE. In rev-vdW-DF2, all of them were too strong. RPBE's error is mostly that of NH₃ and two alkanes, which it binds too weakly or not at all. In rev-vdW-DF2, 7 differences between them of over 0.2 eV (0.61 on average) were 25% off, and 100% had the right sign. So rev-vdW-DF2 missed our pass mark (0.2 eV and 25%, with differences under 50% off and 85% right in sign). Trends between faces are barely tested. No measured case had a halogen, a precursor or a large ligand, or was on Mo or a compound.", "A random 75 early fragments were searched again, about three times as hard and from another seed. In rev-vdW-DF2 that found a state over 0.1 eV lower (3% of a mean formation energy) in 6 of them, by at most 0.8 eV. The larger ones among them had had about 50 to 65 starts on PET-MAD, where later ones have 112."], "first_starts_that_became_something_else_on_PET-MAD": {"CH3CH2CHC* + H*": 1}, "formation_energy_eV": {"reaction": "4 CH4(g) → CH3CH2CH2C* + 4.5 H2(g)", "rev-vdW-DF2": 2.43, "r²SCAN+rVV10": 3.09, "optB88-vdW": 2.42, "RPBE": 3.8, "range": "1.38 eV, 47% of their mean size (0.67 eV without RPBE)", "signs": "agree"}, "in_rev-vdW-DF2": {"bonded": "C to 3 Co", "bonds_to_the_slab_Å": {"C1–Co(s)": [1.87, 1.87, 1.88]}, "own_bonds_Å": {"C1–C2": 1.5, "C2–C5": 1.54, "C5–C8": 1.52}, "bader_charge_e": -0.42, "bader_charges_e": {"C1": -0.53, "C2": 0.04, "C5": 0.06, "C8": 0.02}, "work_function_eV": {"clean": 5.21, "with_it": 4.55}, "d_band_centre_of_the_bonded_atoms_when_clean_eV": -1.39, "moment_of_the_cell_μB": {"clean": 106.89, "with_it": 104.88}, "largest_move_of_a_slab_atom_Å": 0.06, "wavenumbers_cm-1": "58 83 102 137 168 246 355 364 383 528 743 807 855 994 1024 1044 1076 1179 1217 1280 1313 1352 1382 1408 1426 1433 2848 2892 2915 2929 2952 2970 3008", "structure_Å": "C1 0.00 0.00 1.23; C2 0.05 -0.04 2.72; H3 0.61 0.85 3.09; H4 0.66 -0.92 3.01; C5 -1.32 -0.11 3.43; H6 -1.14 -0.41 4.47; H7 -1.91 -0.92 2.96; C8 -2.10 1.20 3.40; H9 -1.53 2.01 3.87; H10 -3.06 1.10 3.91; H11 -2.32 1.52 2.36; Co(s) -1.24 -0.74 0.04; Co(s) 1.28 -0.73 0.05; Co(s) 0.02 1.46 0.05"}, "run_times": ["a search for a fragment's poses with the learned potential PET-MAD (75 atoms): 536 s on 16 vCPUs (AMD EPYC).", "relaxations with a learned potential, and not DFT (75 atoms): 12 s on one shared H100.", "rev-vdW-DF2 relaxation of a slab, 6 runs (64 to 75 atoms): 82 to 716 s each on 16 vCPUs (AMD EPYC, Intel Xeon).", "rev-vdW-DF2 single point on a slab, with a search for lower electronic states, 3 runs (64 to 75 atoms): 125 to 508 s each on 16 vCPUs (AMD EPYC, Intel Xeon).", "r²SCAN+rVV10 single point on a slab, with a search for lower electronic states, 2 runs (64 to 75 atoms): 301 to 613 s each on 16 vCPUs (AMD EPYC, Intel Xeon).", "optB88-vdW single point on a slab, with a search for lower electronic states, 2 runs (64 to 75 atoms): 136 to 631 s each on 16 vCPUs (AMD EPYC, Intel Xeon).", "RPBE single point on a slab, with a search for lower electronic states, 2 runs (64 to 75 atoms): 103 to 263 s each on 16 vCPUs (AMD EPYC, Intel Xeon).", "rev-vdW-DF2 force constants of an adsorbate by finite differences in the DFT code, 2 runs (75 atoms): 876 to 1,133 s each on 16 vCPUs (Intel Xeon)."]}